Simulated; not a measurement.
{"material": "Sr₀.₅Pb₀.₅Zr₀.₂₅Ge₀.₇₅O₃/PbTiO₃ on Sr₀.₅Pb₀.₅Zr₀.₂₅Ge₀.₇₅O₃(001)", "family": "junctions of perovskite oxides", "design": {"substrate": "Sr0.5Pb0.5Zr0.25Ge0.75O3", "face": "001", "first": "Sr0.5Pb0.5Zr0.25Ge0.75O3", "second": "PbTiO3"}, "junction": "Sr₀.₅Pb₀.₅Zr₀.₂₅Ge₀.₇₅O₃/PbTiO₃ on Sr₀.₅Pb₀.₅Zr₀.₂₅Ge₀.₇₅O₃(001)", "structure": "perovskite", "substrate": "Sr₀.₅Pb₀.₅Zr₀.₂₅Ge₀.₇₅O₃", "face": "(001)", "method": {"program": "dft", "version": "0.2.0 for most permittivities and relaxations of superlattices", "settings": "PAW at 520 eV. Each layer is relaxed in r²SCAN as a strained bulk crystal. Its band edges are those of a dielectric-dependent hybrid, which is PBE0 with its share of exact exchange set once to the inverse of the layer's electronic permittivity in r²SCAN. r²SCAN adds the shifts from a finer k-mesh and from spin–orbit coupling. The potentials at the atoms of an r²SCAN superlattice line up the two layers, whose middles are held while the interfaces relax, and the barriers are the mean of its two interfaces'."}, "check_against_measurements": {"summary": "The barrier for holes was compared with five measured junctions (Schafranek et al., 2011; Treske et al., 2015; Baniecki et al., 2017; Kim et al., 2019; Hoffmann et al., 2026), which are too few for a verdict. Two of the five are photoemission values that their authors think 0.3 and 0.4 eV too small, and two more junctions were left out since laboratories disagree. Its mean error was 0.58 eV in a value, more than the measured values' mean size of 0.34 eV, and 0.43 eV in a change between two junctions, which beats predicting no change (0.73 eV) only through one of the five. Two barriers calculated as 1.1 eV were measured as 0.16 and 0.30 eV, and one calculated as −0.54 eV as 0.15 eV. HSE06, which hadn't been chosen beforehand, did better on the same five, with 0.37 eV in a value and 0.16 eV in a change. The barrier for electrons did worse than predicting no change, with a mean error of 1.2 eV on six junctions, whose values were derived from valence offsets and gaps, or from tunnelling fits that their authors call underestimates (Kim et al., 2017 and 2019; Cho et al., 2021). Alloys and the gaps are unchecked.", "properties": {"barrier for holes": {"bar": "missed, with too few cases, an error in a change of 0.43 eV, against a bar of 0.35 and 0.73 for predicting no change, and an error in a value of 0.58 eV, against a bar of 0.17", "least_change_taken_as_resolved": "0.75 eV"}}, "failed": {"barrier for electrons": "an error in a change of 0.83 eV, against a bar of 0.13 and 0.27 for predicting no change"}}, "warnings": "An alloy is one small ordered cell, the interfaces are undoped, and the atoms don't vibrate. Whether a layer could be grown, or would relax its strain, separate or take another structure, is untested. Each bulk layer keeps a centre of inversion, so a ferroelectric is calculated unpolarised. The superlattice's free planes can polarise. In five junctions with a titanate, barring their moves in the plane changed the r²SCAN line-up by up to 0.05 eV. Relaxed in the DFT code's r²SCAN, eleven alloys' lattice constants lay from 0.1% below to 0.8% above the interpolated ones, so an alloy's strains can be out by that much. Two B cations in equal amounts are in rock-salt order, whose gap may be far from a random alloy's. The layers share an AO plane at one interface and a BO₂ plane at the other, and the barriers are the mean of the two. Those planes leave no charge even where the cations' valences differ, so any electron gas is left out.", "definitions": "The barrier for electrons is the second layer's conduction edge less the first's, and that for holes is the first's valence edge less the second's. Of the four methods, the last is the result, and the only one that the check against measurements speaks of. The substrate only sets the lattice in the plane. Strain is positive under tension, against a lattice that in an alloy is interpolated linearly between calculated ones.", "barriers_from_the_first_layer_into_the_second_eV": {"r²SCAN": {"electrons": -0.851, "holes": -0.01}, "HSE06": {"electrons": -0.696, "holes": -0.141}, "dielectric-dependent hybrid": {"electrons": -0.922, "holes": -0.415}, "that hybrid with spin–orbit coupling": {"electrons": -0.937, "holes": -0.401}}, "calculated_alignment": "straddling (type I)", "layers": [{"material": "Sr₀.₅Pb₀.₅Zr₀.₂₅Ge₀.₇₅O₃", "is_an_ordered_model_of_an_alloy": true, "strains_along_the_cell_vectors_in_the_plane_percent": [0.0, 0.0], "principal_strains_in_the_plane_percent": [0.0, 0.0], "strain_along_the_growth_percent": 0.55, "mean_bonds_A": {"Zr–O": 2.061, "Ge–O": 1.916}, "mean_B_O_B_angles_degrees": {"in the plane": 177.7, "across the plane": 177.2}, "electronic_permittivity_r2scan": 4.9, "share_of_exact_exchange": 0.204, "orbitals_of_the_edges_r2scan": {"valence": {"O 2p": 0.692, "Ge 4p": 0.014, "Pb 6s": 0.288}, "conduction": {"O 2s": 0.149, "O 2p": 0.238, "Zr 5s": 0.028, "Zr 4d": 0.015, "Ge 4s": 0.551, "Pb 6s": 0.006}}, "gap_eV": {"r²SCAN": 2.646, "HSE06": 3.433, "dielectric-dependent hybrid": 3.755, "that hybrid with spin–orbit coupling": 3.725}, "structure_before_relaxing_A": {"symbols": ["O", "O", "O", "O", "O", "O", "O", "O", "O", "O", "O", "O", "Zr", "Ge", "Ge", "Ge", "Sr", "Pb", "Sr", "Pb"], "cell": [[5.511, 0.0, 0.0], [0.0, 5.511, 0.0], [0.0, 0.0, 7.793]], "positions": [[1.239975, 1.515525, -0.194843], [3.995475, 1.239975, 0.194843], [1.515525, 4.271025, -0.194843], [4.271025, 3.995475, 0.194843], [0.275524, 0.0, 1.94825], [2.479976, 2.7555, 1.94825], [1.239975, 1.515525, 4.091343], [3.995475, 1.239975, 3.701657], [1.515525, 4.271025, 4.091343], [4.271025, 3.995475, 3.701657], [-0.275524, 0.0, 5.84475], [3.031024, 2.7555, 5.84475], [0.0, 0.0, 0.0], [2.7555, 2.7555, 0.0], [0.0, 0.0, 3.8965], [2.7555, 2.7555, 3.8965], [2.7555, 0.0, 1.94825], [0.0, 2.7555, 1.94825], [2.7555, 0.0, 5.84475], [0.0, 2.7555, 5.84475]]}, "structure_after_relaxing_A": {"symbols": ["O", "O", "O", "O", "O", "O", "O", "O", "O", "O", "O", "O", "Zr", "Ge", "Ge", "Ge", "Sr", "Pb", "Sr", "Pb"], "cell": [[5.511, 0.0, 0.0], [0.0, 5.511, 0.0], [-0.004464, -0.000702, 7.835904]], "positions": [[1.453569, 1.441872, 7.807625], [4.020896, 1.410493, 0.025885], [1.48564, 4.099805, 7.810019], [4.052967, 4.068426, 0.028278], [0.03682, 0.000667, 2.080691], [2.695709, 2.753949, 2.033913], [1.389743, 1.362215, 3.949153], [4.1301, 1.375437, 3.888459], [1.376436, 4.134861, 3.947444], [4.116792, 4.148083, 3.886751], [5.469715, -0.001369, 5.755213], [2.810827, 2.75635, 5.80199], [-0.0, -0.0, 0.0], [2.7555, 2.7555, 0.0], [-0.002232, -0.000351, 3.917952], [2.753268, 2.755149, 3.917952], [2.755541, -0.000493, 2.024742], [0.021552, 2.755677, 2.075452], [2.750994, -0.000209, 5.811162], [-0.026016, 2.754621, 5.760452]]}}, {"material": "PbTiO₃", "is_an_ordered_model_of_an_alloy": false, "strains_along_the_cell_vectors_in_the_plane_percent": [-0.95, -0.95], "principal_strains_in_the_plane_percent": [-0.95, -0.95], "strain_along_the_growth_percent": 0.97, "mean_bonds_A": {"Ti–O": 1.965}, "mean_B_O_B_angles_degrees": {"in the plane": 170.7, "across the plane": 180.0}, "electronic_permittivity_r2scan": 7.59, "share_of_exact_exchange": 0.132, "orbitals_of_the_edges_r2scan": {"valence": {"O 2p": 0.727, "Pb 6s": 0.271}, "conduction": {"Ti 3d": 0.999}}, "gap_eV": {"r²SCAN": 1.785, "HSE06": 2.596, "dielectric-dependent hybrid": 2.418, "that hybrid with spin–orbit coupling": 2.387}, "structure_before_relaxing_A": {"symbols": ["O", "O", "O", "O", "O", "O", "O", "O", "O", "O", "O", "O", "Ti", "Ti", "Ti", "Ti", "Pb", "Pb", "Pb", "Pb"], "cell": [[5.511, 0.0, 0.0], [0.0, 5.511, 0.0], [0.0, 0.0, 7.914319]], "positions": [[1.239975, 1.515525, -0.19785], [3.995475, 1.239975, 0.19785], [1.515525, 4.271025, -0.19785], [4.271025, 3.995475, 0.19785], [0.275561, 0.0, 1.97858], [2.479939, 2.7555, 1.97858], [1.515525, 1.239975, 4.15501], [4.271025, 1.515525, 3.75931], [1.239975, 3.995475, 4.15501], [3.995475, 4.271025, 3.75931], [-0.275561, 0.0, 5.93574], [3.031061, 2.7555, 5.93574], [0.0, 0.0, 0.0], [2.7555, 2.7555, 0.0], [0.0, 0.0, 3.95716], [2.7555, 2.7555, 3.95716], [2.7555, 0.0, 1.97858], [0.0, 2.7555, 1.97858], [2.7555, 0.0, 5.93574], [0.0, 2.7555, 5.93574]]}, "structure_after_relaxing_A": {"symbols": ["O", "O", "O", "O", "O", "O", "O", "O", "O", "O", "O", "O", "Ti", "Ti", "Ti", "Ti", "Pb", "Pb", "Pb", "Pb"], "cell": [[5.511, 0.0, 0.0], [0.0, 5.511, 0.0], [0.0, -0.000385, 7.945221]], "positions": [[1.265559, 1.489587, 7.945138], [4.021059, 1.265528, 8.3e-05], [1.489941, 4.245087, 7.945138], [4.245441, 4.021028, 8.3e-05], [0.00034, -9.6e-05, 1.986305], [2.75516, 2.755404, 1.986305], [1.489941, 1.265336, 3.972694], [4.245441, 1.489779, 3.972527], [1.265559, 4.020836, 3.972694], [4.021059, 4.245279, 3.972527], [5.51066, -0.000288, 5.958916], [2.75584, 2.755212, 5.958916], [0.0, -0.0, 0.0], [2.7555, 2.7555, 0.0], [0.0, -0.000192, 3.97261], [2.7555, 2.755308, 3.97261], [2.755444, -9.6e-05, 1.986305], [5.6e-05, 2.755404, 1.986305], [2.755556, -0.000288, 5.958916], [-5.6e-05, 2.755212, 5.958916]]}}], "superlattice": {"thicknesses_A": {"PbTiO₃": 21.8, "Sr₀.₅Pb₀.₅Zr₀.₂₅Ge₀.₇₅O₃": 25.5}, "atoms_held": [1, 3, 6, 8, 11, 14, 17, 20, 23, 26, 29, 31, 34, 36, 39, 42, 45, 48, 51, 53, 56, 59, 63, 66, 70, 73, 76, 79, 82, 85, 89, 92, 95, 98, 102, 105, 108, 111, 115, 118], "structure_before_relaxing_A": {"symbols": ["O", "O", "O", "O", "O", "O", "O", "O", "O", "O", "O", "O", "O", "O", "O", "O", "O", "O", "O", "O", "O", "O", "O", "O", "O", "O", "O", "O", "O", "O", "O", "O", "O", "Ti", "Ti", "Ti", "Ti", "Ti", "Ti", "Ti", "Ti", "Ti", "Ti", "Ti", "Pb", "Pb", "Pb", "Pb", "Pb", "Pb", "Pb", "Pb", "Pb", "Pb", "Pb", "O", "O", "O", "O", "O", "O", "O", "O", "O", "O", "O", "O", "O", "O", "O", "O", "O", "O", "O", "O", "O", "O", "O", "O", "O", "O", "O", "O", "O", "O", "O", "O", "O", "O", "O", "O", "O", "O", "O", "Zr", "Zr", "Zr", "Ge", "Ge", "Ge", "Ge", "Ge", "Ge", "Ge", "Ge", "Ge", "Ge", "Sr", "Sr", "Sr", "Pb", "Pb", "Pb", "Sr", "Sr", "Sr", "Sr", "Pb", "Pb", "Pb"], "cell": [[5.511, 0.0, 0.0], [0.0, 5.511, 0.0], [-0.014508, -0.00334, 47.316046]], "positions": [[1.251051, 1.486632, 47.315963], [1.265559, 1.489587, 7.945138], [1.265559, 1.489202, 15.890359], [4.021059, 1.265143, 7.945304], [4.021059, 1.264758, 15.890525], [1.475433, 4.242131, 47.315963], [1.489941, 4.245087, 7.945138], [1.489941, 4.244702, 15.890359], [4.245441, 4.020643, 7.945304], [4.245441, 4.020258, 15.890525], [0.00034, -9.6e-05, 1.986305], [0.00034, -0.000481, 9.931526], [0.00034, -0.000866, 17.876747], [2.75516, 2.755404, 1.986305], [2.75516, 2.755019, 9.931526], [2.75516, 2.754634, 17.876747], [1.489941, 1.265336, 3.972694], [1.489941, 1.264951, 11.917915], [1.489941, 1.264566, 19.863136], [4.245441, 1.489779, 3.972527], [4.245441, 1.489394, 11.917748], [4.245441, 1.489009, 19.862969], [1.265559, 4.020836, 3.972694], [1.265559, 4.020451, 11.917915], [1.265559, 4.020066, 19.863136], [4.021059, 4.245279, 3.972527], [4.021059, 4.244894, 11.917748], [4.021059, 4.244509, 19.862969], [-0.00034, -0.000288, 5.958916], [-0.00034, -0.000673, 13.904137], [2.75584, 2.755212, 5.958916], [2.75584, 2.754827, 13.904137], [2.75584, 2.754442, 21.849358], [0.0, -0.0, 0.0], [0.0, -0.000385, 7.945221], [0.0, -0.00077, 15.890442], [2.7555, 2.755115, 7.945221], [2.7555, 2.75473, 15.890442], [0.0, -0.000192, 3.97261], [0.0, -0.000577, 11.917831], [0.0, -0.000962, 19.863052], [2.7555, 2.755308, 3.97261], [2.7555, 2.754923, 11.917831], [2.7555, 2.754538, 19.863052], [2.755444, -9.6e-05, 1.986305], [2.755444, -0.000481, 9.931526], [2.755444, -0.000866, 17.876747], [5.6e-05, 2.755404, 1.986305], [5.6e-05, 2.755019, 9.931526], [5.6e-05, 2.754634, 17.876747], [2.755556, -0.000288, 5.958916], [2.755556, -0.000673, 13.904137], [-5.6e-05, 2.755212, 5.958916], [-5.6e-05, 2.754827, 13.904137], [-5.6e-05, 2.754442, 21.849358], [1.456917, 1.44134, 23.780055], [1.452453, 1.440638, 31.615959], [1.447989, 1.439936, 39.451863], [4.01978, 1.409259, 23.834219], [4.015316, 1.408557, 31.670123], [4.010852, 1.407855, 39.506027], [4.020896, 1.410493, 0.025885], [1.488988, 4.099273, 23.782449], [1.484524, 4.098571, 31.618353], [1.48006, 4.097869, 39.454257], [4.051851, 4.067192, 23.836612], [4.047387, 4.06649, 31.672516], [4.042923, 4.065788, 39.50842], [4.052967, 4.068426, 0.028278], [0.035704, -0.000567, 25.889025], [0.03124, -0.001269, 33.724929], [0.026776, -0.001971, 41.560833], [2.694593, 2.752715, 25.842247], [2.690129, 2.752013, 33.678151], [2.685665, 2.751311, 41.514055], [1.388627, 1.360981, 27.757487], [1.384163, 1.360279, 35.593391], [1.379699, 1.359577, 43.429295], [4.128984, 1.374203, 27.696793], [4.12452, 1.373501, 35.532697], [4.120056, 1.372799, 43.368601], [1.37532, 4.133627, 27.755778], [1.370856, 4.132925, 35.591682], [1.366392, 4.132223, 43.427586], [4.115676, 4.146849, 27.695085], [4.111212, 4.146147, 35.530989], [4.106748, 4.145445, 43.366893], [5.473063, 5.509099, 21.727643], [5.468599, 5.508397, 29.563547], [5.464135, 5.507695, 37.399451], [5.459671, 5.506993, 45.235355], [2.809711, 2.755116, 29.610324], [2.805247, 2.754414, 37.446228], [2.800783, 2.753712, 45.282132], [-0.001116, -0.001234, 23.808334], [-0.00558, -0.001936, 31.644238], [-0.010044, -0.002638, 39.480142], [2.754384, 2.754266, 23.808334], [2.74992, 2.753564, 31.644238], [2.745456, 2.752862, 39.480142], [2.7555, 2.7555, 0.0], [-0.003348, -0.001585, 27.726286], [-0.007812, -0.002287, 35.56219], [-0.012276, -0.002989, 43.398094], [2.752152, 2.753915, 27.726286], [2.747688, 2.753213, 35.56219], [2.743224, 2.752511, 43.398094], [2.754425, -0.001727, 25.833076], [2.749961, 5.508571, 33.66898], [2.745497, 5.507869, 41.504884], [0.020436, 2.754443, 25.883786], [0.015972, 2.753741, 33.71969], [0.011508, 2.753039, 41.555594], [2.754342, -0.000741, 21.783592], [2.749878, -0.001443, 29.619496], [2.745414, -0.002145, 37.4554], [2.74095, -0.002847, 45.291304], [5.483868, 2.753387, 29.568786], [5.479404, 2.752685, 37.40469], [5.47494, 2.751983, 45.240594]]}, "structure_after_relaxing_A": {"symbols": ["O", "O", "O", "O", "O", "O", "O", "O", "O", "O", "O", "O", "O", "O", "O", "O", "O", "O", "O", "O", "O", "O", "O", "O", "O", "O", "O", "O", "O", "O", "O", "O", "O", "Ti", "Ti", "Ti", "Ti", "Ti", "Ti", "Ti", "Ti", "Ti", "Ti", "Ti", "Pb", "Pb", "Pb", "Pb", "Pb", "Pb", "Pb", "Pb", "Pb", "Pb", "Pb", "O", "O", "O", "O", "O", "O", "O", "O", "O", "O", "O", "O", "O", "O", "O", "O", "O", "O", "O", "O", "O", "O", "O", "O", "O", "O", "O", "O", "O", "O", "O", "O", "O", "O", "O", "O", "O", "O", "O", "Zr", "Zr", "Zr", "Ge", "Ge", "Ge", "Ge", "Ge", "Ge", "Ge", "Ge", "Ge", "Ge", "Sr", "Sr", "Sr", "Pb", "Pb", "Pb", "Sr", "Sr", "Sr", "Sr", "Pb", "Pb", "Pb"], "cell": [[5.511, 0.0, 0.0], [0.0, 5.511, 0.0], [-0.014508, -0.00334, 47.316046]], "positions": [[1.357652, 1.413347, 47.267954], [1.265559, 1.489587, 7.945138], [1.262244, 1.516893, 15.881313], [4.021059, 1.265143, 7.945304], [4.049535, 1.344466, 15.882054], [1.374765, 4.121994, 47.262877], [1.489941, 4.245087, 7.945138], [1.451333, 4.260366, 15.870657], [4.245441, 4.020643, 7.945304], [4.177056, 4.116515, 15.896615], [-0.047372, 0.011617, 1.929483], [0.00034, -0.000481, 9.931526], [-0.016404, 0.076706, 17.861454], [2.668912, 2.773839, 1.89698], [2.75516, 2.755019, 9.931526], [2.697887, 2.832608, 17.869149], [1.329712, 1.380768, 3.941144], [1.489941, 1.264951, 11.917915], [1.335763, 1.445662, 19.868853], [4.095504, 1.398818, 3.929561], [4.245441, 1.489394, 11.917748], [4.106407, 1.409732, 19.860206], [1.28004, 4.090396, 3.946271], [1.265559, 4.020451, 11.917915], [1.381781, 4.19406, 19.888646], [4.031246, 4.191517, 3.932406], [4.021059, 4.244894, 11.917748], [4.083903, 4.200761, 19.857129], [-0.061958, 0.012542, 5.939536], [-0.00034, -0.000673, 13.904137], [2.701108, 2.759498, 5.931007], [2.75584, 2.754827, 13.904137], [2.730587, 2.751476, 21.853076], [0.039012, -0.021032, -0.020728], [0.0, -0.000385, 7.945221], [0.026918, -0.069427, 15.871671], [2.7555, 2.755115, 7.945221], [2.779476, 2.68433, 15.898308], [0.093562, -0.01549, 3.948882], [-0.0, -0.000577, 11.917831], [0.027588, -0.082925, 19.822762], [2.846761, 2.749141, 3.928997], [2.7555, 2.754923, 11.917831], [2.80061, 2.688913, 19.899449], [2.91742, -0.025325, 1.901761], [2.755444, -0.000481, 9.931526], [2.833771, -0.17345, 17.863374], [0.15071, 2.708206, 1.923226], [5.6e-05, 2.755019, 9.931526], [0.105242, 2.584182, 17.866423], [2.890602, -0.015111, 5.931343], [2.755556, -0.000673, 13.904137], [0.137245, 2.729141, 5.929987], [-5.6e-05, 2.754827, 13.904137], [0.087525, 2.652788, 21.796995], [1.357823, 1.530051, 23.81632], [1.452453, 1.440638, 31.615959], [1.421872, 1.465483, 39.474134], [3.935921, 1.326606, 23.856635], [4.015316, 1.408557, 31.670123], [3.98482, 1.383753, 39.514062], [4.062556, 1.383659, -0.024809], [1.560492, 4.174874, 23.822217], [1.484524, 4.098571, 31.618353], [1.501122, 4.119377, 39.476111], [4.11937, 3.991596, 23.844516], [4.047387, 4.06649, 31.672516], [4.063149, 4.043803, 39.517013], [4.067938, 4.135671, -0.022158], [0.028034, 0.001736, 25.918975], [0.03124, -0.001269, 33.724929], [0.007492, 0.002353, 41.59856], [2.686371, 2.751773, 25.861911], [2.690129, 2.752013, 33.678151], [2.673064, 2.750725, 41.545812], [1.39683, 1.350941, 27.771558], [1.384163, 1.360279, 35.593391], [1.368127, 1.366347, 43.457772], [4.134368, 1.385122, 27.722689], [4.12452, 1.373501, 35.532697], [4.098939, 1.370301, 43.429304], [1.358153, 4.117499, 27.774039], [1.370856, 4.132925, 35.591682], [1.356328, 4.130992, 43.451594], [4.091771, 4.163357, 27.721344], [4.111212, 4.146147, 35.530989], [4.081583, 4.157946, 43.424507], [5.491173, 5.586797, 21.775747], [5.471563, 5.509304, 29.574435], [5.464135, 5.507695, 37.399451], [5.478495, 5.517218, 45.313059], [2.788554, 2.753826, 29.626332], [2.805247, 2.754414, 37.446228], [2.714704, 2.757304, 45.341898], [-0.009091, -0.025143, 23.838414], [-0.00558, -0.001936, 31.644238], [-0.014325, -0.004324, 39.501008], [2.75819, 2.747627, 23.830087], [2.74992, 2.753564, 31.644238], [2.748355, 2.75267, 39.488718], [2.784534, 2.749475, -0.026591], [-0.006952, -0.009718, 27.745848], [-0.007812, -0.002287, 35.56219], [-0.012533, -0.011072, 43.455025], [2.764093, 2.75123, 27.746447], [2.747688, 2.753213, 35.56219], [2.764744, 2.753608, 43.427665], [2.755058, -0.00718, 25.86588], [2.749961, 5.508571, 33.66898], [2.751897, 5.507491, 41.539378], [0.050532, 2.734279, 25.913777], [0.015972, 2.753741, 33.71969], [0.06115, 2.74524, 41.600086], [2.776138, -0.036951, 21.807129], [2.75105, -0.002873, 29.633428], [2.745414, -0.002145, 37.4554], [2.763295, -0.004482, 45.342447], [5.512187, 2.748775, 29.586317], [5.479404, 2.752685, 37.40469], [5.549982, 2.723843, 45.319793]]}}, "run_times": ["r²SCAN relaxation of a strained layer in the DFT code, 4 runs (20 atoms): 31 to 67 s each on 16 vCPUs (AMD EPYC, Intel Xeon).", "r²SCAN bands and permittivity of a strained layer in the DFT code, 2 runs (20 atoms): 123 to 166 s each on 16 vCPUs (Intel Xeon).", "r²SCAN, HSE06, dielectric-dependent hybrid and spin–orbit levels of a strained layer in the DFT code, 2 runs (20 atoms): 100 to 210 s each on 16 vCPUs (AMD EPYC, Intel Xeon).", "r²SCAN relaxation of the superlattice (120 atoms): 344 s on 16 vCPUs (AMD EPYC)."]}